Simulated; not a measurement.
{"formula": "KSn(C2O4)F", "space_group": "P2_1/c", "property": "phonon spectrum", "method": {"name": "harmonic phonons by finite displacements in r²SCAN+rVV10", "program": "The DFT code for the forces and phonopy 4.13 for the interpolation, with our own scripts for the force constants and sums", "known_error": "In our tests of r²SCAN on insulators without moments, the highest optical frequency at Γ, without any longitudinal shift, was typically 1.3% from the measured one (91 crystals) and the entropy at 298 K 1.2% (62), with nine in ten within about 6 and 4%, but one soft polar mode was 30% too low."}, "notes": ["The force constants are from frozen waves at 8 distinct wavevectors, on a superlattice that is at least 15 Å across.", "The LO–TO splitting is from Born charges and ε∞ found by perturbation theory with r²SCAN.", "The optical frequencies at Γ are without the shift of the longitudinal modes.", "The sums over the modes are given whether or not the crystal survives to each temperature, and leave out anharmonicity and thermal expansion.", "An instability between the calculated wavevectors could be missed, as could a weak one to a uniform strain.", "The Debye temperature is that of a Debye spectrum with the same mean frequency, and can lie far from the usual one, which rests on the sound waves.", "The dispersion's lines are in the reciprocal axes of the conventional cell, and run from Γ up to the wave that doubles the primitive cell. A point with * is interpolated, which is least sure for the lowest branches, and can make a real mode imaginary. At ζ = 0 the longitudinal modes have their shift for that direction. Only the lowest and the highest modes are listed, and … stands for the rest.", "Wavevectors q are in the reciprocal axes of the conventional cell.", "The values leave out spin–orbit coupling.", "The remaining notes are on the crystal's structure and ground state.", "The gap in r²SCAN+rVV10 is typically 20 to 30% too narrow, by our tests."], "structure": {"cell": {"a": 7.683, "b": 9.52, "c": 7.6, "beta": 112.05}, "sites": [["K", "4e", 0.1159, 0.3218, 0.416], ["Sn", "4e", 0.3512, 0.6839, 0.4534], ["C", "4e", 0.256, 0.517, 0.0513], ["C", "4e", 0.2929, 0.502, 0.8649], ["O", "4e", 0.2307, 0.0873, 0.6334], ["O", "4e", 0.2572, 0.6448, 0.1071], ["O", "4e", 0.3248, 0.1139, 0.3125], ["O", "4e", 0.2877, 0.6188, 0.7782], ["F", "4e", 0.0764, 0.627, 0.3664]], "relaxed_in": "r²SCAN+rVV10", "starting_structure": "a measured one from the Crystallography Open Database"}, "values": {"has_imaginary_modes": false, "highest_frequency_cm-1": 1748, "optical_frequencies_at_gamma_cm-1": [25, 40, 46, 54, 59, 72, 74, 78, 86, 87, 87, 89, 93, 94, 97, 102, 102, 109, 114, 116, 116, 120, 121, 124, 128, 128, 133, 135, 137, 141, 141, 142, 142, 150, 154, 156, 157, 160, 160, 170, 173, 181, 191, 192, 193, 220, 221, 223, 231, 238, 240, 242, 253, 256, 259, 263, 267, 359, 360, 360, 361, 448, 455, 456, 456, 463, 468, 488, 489, 514, 514, 521, 528, 603, 608, 618, 619, 774, 776, 782, 784, 850, 850, 851, 851, 893, 895, 901, 901, 1273, 1274, 1284, 1284, 1379, 1379, 1390, 1406, 1658, 1661, 1662, 1670, 1680, 1682, 1683, 1739], "highest_longitudinal_frequency_at_gamma_cm-1": 1748, "frequencies_at_zone_boundary_cm-1": {"q = (0, 1/2, 0)": [19, 19, 28, 28, 59, 59, 70, 70, 79, 79, 82, 82, 88, 88, 89, 89, 95, 95, 99, 99, 105, 105, 114, 114, 118, 118, 127, 127, 127, 127, 131, 131, 137, 137, 147, 147, 153, 153, 158, 158, 159, 159, 173, 173, 187, 187, 196, 196, 219, 219, 228, 228, 242, 242, 254, 254, 261, 261, 280, 280, 358, 358, 363, 363, 452, 452, 456, 456, 466, 466, 488, 488, 514, 514, 524, 524, 606, 606, 618, 618, 776, 776, 782, 782, 850, 850, 851, 851, 895, 895, 901, 901, 1274, 1274, 1284, 1284, 1385, 1385, 1406, 1406, 1662, 1662, 1669, 1669, 1680, 1680, 1744, 1744], "q = (1/2, 0, 0)": [20, 27, 30, 30, 56, 62, 62, 63, 63, 73, 77, 80, 80, 83, 85, 91, 98, 99, 101, 102, 114, 114, 114, 117, 120, 120, 124, 125, 126, 130, 135, 136, 142, 144, 144, 148, 151, 154, 160, 161, 165, 168, 169, 172, 178, 193, 194, 195, 217, 224, 225, 228, 240, 242, 242, 246, 257, 258, 264, 266, 358, 360, 361, 362, 451, 453, 453, 470, 477, 482, 493, 498, 514, 514, 521, 528, 607, 608, 618, 619, 773, 777, 781, 785, 848, 849, 852, 853, 893, 894, 901, 901, 1274, 1274, 1284, 1284, 1379, 1379, 1396, 1399, 1658, 1663, 1664, 1671, 1677, 1684, 1700, 1713], "q = (1/2, 1/2, 0)": [29, 29, 52, 52, 65, 65, 70, 70, 77, 77, 81, 81, 84, 84, 88, 88, 95, 95, 99, 99, 107, 107, 110, 110, 117, 117, 120, 120, 126, 126, 133, 133, 138, 138, 147, 147, 152, 152, 163, 163, 168, 168, 174, 174, 190, 190, 196, 196, 221, 221, 226, 226, 240, 240, 247, 247, 261, 261, 266, 266, 358, 358, 363, 363, 452, 452, 460, 460, 481, 481, 485, 485, 514, 514, 524, 524, 607, 607, 618, 618, 775, 775, 783, 783, 848, 848, 853, 853, 894, 894, 901, 901, 1274, 1274, 1284, 1284, 1386, 1386, 1397, 1397, 1663, 1663, 1671, 1671, 1690, 1690, 1706, 1706], "q = (0, 0, 1/2)": [44, 44, 45, 45, 55, 55, 62, 62, 74, 74, 79, 79, 84, 84, 88, 88, 99, 99, 106, 106, 110, 110, 114, 114, 121, 121, 126, 126, 137, 137, 141, 141, 147, 147, 152, 152, 157, 157, 163, 163, 172, 172, 178, 178, 195, 195, 199, 199, 221, 221, 225, 225, 238, 238, 241, 241, 260, 260, 269, 269, 358, 358, 359, 359, 452, 452, 457, 457, 472, 472, 482, 482, 513, 513, 519, 519, 613, 613, 616, 616, 779, 779, 788, 788, 850, 850, 851, 851, 897, 897, 898, 898, 1283, 1283, 1288, 1288, 1384, 1384, 1389, 1389, 1661, 1661, 1667, 1667, 1682, 1682, 1703, 1703], "q = (0, 1/2, 1/2)": [46, 46, 52, 52, 56, 56, 58, 58, 78, 78, 79, 79, 84, 84, 84, 84, 99, 99, 107, 107, 107, 107, 114, 114, 125, 125, 126, 126, 135, 135, 143, 143, 143, 143, 149, 149, 158, 158, 164, 164, 170, 170, 172, 172, 195, 195, 200, 200, 222, 222, 227, 227, 238, 238, 239, 239, 268, 268, 271, 271, 358, 358, 360, 360, 453, 453, 455, 455, 472, 472, 481, 481, 514, 514, 516, 516, 613, 613, 616, 616, 779, 779, 785, 785, 850, 850, 851, 851, 897, 897, 897, 897, 1284, 1284, 1285, 1285, 1384, 1384, 1394, 1394, 1666, 1666, 1669, 1669, 1686, 1686, 1703, 1703], "q = (1/2, 0, 1/2)": [47, 47, 50, 50, 54, 54, 62, 62, 67, 67, 78, 78, 85, 85, 89, 89, 99, 99, 107, 107, 111, 111, 117, 117, 119, 119, 128, 128, 129, 129, 142, 142, 150, 150, 154, 154, 155, 155, 163, 163, 168, 168, 178, 178, 198, 198, 200, 200, 221, 221, 223, 223, 236, 236, 244, 244, 261, 261, 263, 263, 357, 357, 360, 360, 453, 453, 461, 461, 474, 474, 481, 481, 513, 513, 519, 519, 613, 613, 615, 615, 779, 779, 787, 787, 849, 849, 853, 853, 897, 897, 898, 898, 1283, 1283, 1287, 1287, 1384, 1384, 1389, 1389, 1660, 1660, 1670, 1670, 1682, 1682, 1701, 1701], "q = (1/2, 1/2, 1/2)": [49, 49, 55, 55, 57, 57, 59, 59, 69, 69, 80, 80, 80, 80, 88, 88, 102, 102, 107, 107, 113, 113, 113, 113, 125, 125, 126, 126, 133, 133, 137, 137, 143, 143, 148, 148, 158, 158, 162, 162, 169, 169, 176, 176, 199, 199, 200, 200, 220, 220, 228, 228, 238, 238, 239, 239, 259, 259, 271, 271, 358, 358, 360, 360, 453, 453, 459, 459, 474, 474, 480, 480, 514, 514, 517, 517, 614, 614, 615, 615, 779, 779, 785, 785, 849, 849, 853, 853, 897, 897, 897, 897, 1284, 1284, 1284, 1284, 1386, 1386, 1391, 1391, 1664, 1664, 1672, 1672, 1693, 1693, 1693, 1693]}, "dispersion_cm-1": {"(ζ, 0, 0)": {"ζ = 0": [0, 0, 0, 25, 40, 46, 55, 59, 72, 75, 78, 86, 87, 87, 89, 93, 94, "…", 1670, 1680, 1682, 1683, 1739], "ζ = 1/4*": [12, 14, 29, 36, 41, 50, 57, 62, 68, 76, 76, 82, 85, 85, 87, "…", 1670, 1678, 1683, 1689, 1729], "ζ = 1/2": [20, 27, 30, 30, 56, 62, 63, 63, 63, 73, 77, 80, 80, 83, 85, 91, "…", 1671, 1677, 1684, 1700, 1713]}, "(0, ζ, 0)": {"ζ = 0": [0, 0, 0, 25, 40, 46, 54, 61, 72, 74, 78, 86, 87, 87, 89, 93, 94, "…", 1675, 1680, 1683, 1739, 1748], "ζ = 1/4*": [9, 19, 24, 31, 39, 55, 61, 64, 75, 77, 79, 86, 87, 88, 89, "…", 1673, 1679, 1682, 1741, 1747], "ζ = 1/2": [19, 19, 28, 28, 59, 59, 70, 70, 79, 79, 82, 82, 88, 88, 89, 89, 95, 95, 99, 99, 105, 105, 114, 114, 118, 118, 127, 127, 127, 127, "…", 1406, 1406, 1661, 1661, 1669, 1669, 1680, 1680, 1744, 1744]}, "(0, 0, ζ)": {"ζ = 0": [0, 0, 0, 25, 40, 46, 59, 70, 72, 78, 79, 86, 87, 87, 89, 93, 94, "…", 1670, 1680, 1682, 1683, 1740], "ζ = 1/4*": [24, 26, 35, 42, 50, 51, 62, 65, 72, 74, 77, 82, 83, 87, 89, "…", 1669, 1681, 1683, 1686, 1727], "ζ = 1/2": [44, 44, 45, 45, 55, 55, 62, 62, 74, 74, 79, 79, 84, 84, 88, 88, 99, 99, 106, 106, 110, 110, 115, 115, 121, 121, 126, 126, 137, 137, "…", 1389, 1389, 1661, 1661, 1667, 1667, 1682, 1682, 1703, 1703]}}, "density_of_states": {"bin_width_cm-1": 100, "percent_of_modes": [16, 27, 12, 4, 7, 4, 4, 4, 7, 1, 0, 0, 4, 3, 0, 0, 6, 1]}, "mean_frequency_cm-1": 486, "mean_frequency_by_element_cm-1": {"K": 127, "Sn": 119, "C": 954, "O": 491, "F": 252}, "debye_temperature_of_the_mean_frequency_K": 932, "widest_gap_cm-1": 372, "branch_groups": [{"branches": 60, "range_cm-1": [0, 289], "kinetic_energy_percent": {"O": 40, "K": 20, "Sn": 19, "F": 14}}, {"branches": 4, "range_cm-1": [357, 363], "kinetic_energy_percent": {"O": 93}}, {"branches": 8, "range_cm-1": [448, 504], "kinetic_energy_percent": {"F": 42, "C": 29, "O": 22}}, {"branches": 4, "range_cm-1": [512, 528], "kinetic_energy_percent": {"O": 88}}, {"branches": 4, "range_cm-1": [603, 620], "kinetic_energy_percent": {"O": 72, "C": 28}}, {"branches": 4, "range_cm-1": [773, 792], "kinetic_energy_percent": {"O": 74, "C": 26}}, {"branches": 4, "range_cm-1": [848, 853], "kinetic_energy_percent": {"C": 88, "O": 12}}, {"branches": 4, "range_cm-1": [893, 901], "kinetic_energy_percent": {"O": 73, "C": 27}}, {"branches": 4, "range_cm-1": [1273, 1290], "kinetic_energy_percent": {"C": 50, "O": 50}}, {"branches": 4, "range_cm-1": [1379, 1406], "kinetic_energy_percent": {"C": 66, "O": 34}}, {"branches": 8, "range_cm-1": [1658, 1748], "kinetic_energy_percent": {"C": 68, "O": 32}}], "zero_point_energy_meV_per_atom": 90.4, "vibrational_free_energy_meV_per_atom": {"50 K": 90, "100 K": 87, "200 K": 74, "298 K": 53, "600 K": -42, "1000 K": -219}, "vibrational_entropy_J_per_K_mol_atoms": {"50 K": 2.9, "100 K": 8.2, "200 K": 16.8, "298 K": 23.1, "600 K": 36.6, "1000 K": 48.0}, "isochoric_heat_capacity_J_per_K_mol_atoms": {"50 K": 5.2, "100 K": 10.0, "200 K": 14.7, "298 K": 17.2, "600 K": 21.2, "1000 K": 23.2}, "isochoric_specific_heat_at_298_K_J_per_g_K": 0.584, "mean_on_site_force_constant_N_per_m": {"K": 41, "Sn": 172, "C": 857, "O": 416, "F": 94}, "rms_displacement_along_one_axis_at_298_K_Å": {"K": 0.147, "Sn": 0.136, "C": 0.128, "O": 0.155, "F": 0.16}, "rms_displacement_along_one_axis_at_0_K_Å": {"K": 0.063, "Sn": 0.044, "C": 0.059, "O": 0.071, "F": 0.073}, "rms_displacement_by_axis_at_298_K_Å": {"K": {"a": 0.151, "b": 0.141, "c": 0.136}, "Sn": {"a": 0.132, "b": 0.118, "c": 0.151}, "C": {"a": 0.145, "b": 0.113, "c": 0.116}, "O": {"a": 0.186, "b": 0.124, "c": 0.129}, "F": {"a": 0.138, "b": 0.18, "c": 0.15}}}, "ground_state": {"method": "r²SCAN+rVV10", "program": "dft", "energy_above_hull_meV_per_atom": 126, "magnetic_order": "none"}, "notes_on_the_results": {"notes": ["The zone's boundary is listed only where a wave doubles the cell. The softest mode there has 52% of its kinetic energy on Sn, 22% on O and 12% on K.", "The remaining notes are on the crystal's structure and ground state.", "Its volume ends 7% smaller than in the measured structure from which it began. The calculation leaves out thermal and zero-point expansion."]}, "run_times": {"this_property": ["r²SCAN+rVV10 single point, 247 runs: from 16 s (36 atoms, 48 k-points) to 2.1 min (72 atoms, 24 k-points) on 16 vCPUs, summing to 2.7 h.", "r²SCAN DFPT permittivity and Born charges with their ground state (36 atoms, 45 k-points, further k-points of its own for the field's response): 32 s on 16 vCPUs (AMD EPYC).", "phonopy, phonon spectrum and thermal properties from given force constants (36 atoms): 13 s on 4 vCPUs (AMD EPYC).", "phonopy, phonon density of states from given force constants (36 atoms): 5 s on 4 vCPUs (AMD EPYC).", "phonopy, phonon dispersion from given force constants (36 atoms): 2 s on 4 vCPUs (AMD EPYC).", "Together these used 43 vCPU-hours."]}}